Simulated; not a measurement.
{"material": "Pt on N-terminated diamond(111)", "family": "contacts to diamond", "design": {"semiconductor": "diamond", "face": "(111)", "contact": "Pt", "termination": "N"}, "name": "Pt on N-terminated diamond(111)", "semiconductor": "diamond", "semiconductor_face": "(111)", "contact": "Pt", "contact_structure": "fcc", "contact_space_group": "Fm-3m", "spin": "none, so any magnetic order is left out", "terminating_element": "N", "segregated_element": null, "method": "Periodic cells of alternating semiconductor and contact, each with two interfaces and its own orientation of the contact, which takes the strain. The learned potential PET-MAD chose each cell's endings and arrangement. Our DFT code then relaxed all but the semiconductor's middle in r²SCAN (PAW, 480 eV). A barrier joins r²SCAN's Fermi level to the bulk's HSE06 band edges through the electrostatic potential in that middle, with spin–orbit coupling in the valence edge. It and the interface energy are means of the cell's two interfaces. The interface energy is against the bulk semiconductor and the strained contact, whose strain energy is the learned potential's, at the chemical potentials given, which are in the middle of any range that is left free, and against the pure element for any added atoms. That with no reservoir has each cell at the potentials that favour it least, of those that the two crystals allow. A relaxation has settled once its forces are under 0.12 eV/Å and the next step promises under 0.03 eV, or once they are under 0.35 eV/Å and two steps have gained under 0.03 eV.", "check_against_measurements": {"summary": "This method failed its comparison with measurements on such contacts. Against published hole barriers of 38 contacts on bare or terminated diamond, it was 0.62 eV off (root mean square), and 0.31 eV too high on average. The difference between two contacts or terminations was 0.66 eV off, which ties with the 0.67 eV of predicting none. Compounds and interface energies are unchecked. That comparison came before terminated faces were made to keep their order, and a rerun of most of those cases was no better. The calculated gap is 5.30 eV, against a measured 5.47 (as quoted by Baumann and Nemanich, Journal of Applied Physics 83, 2072, 1998). So these values are this method's, and aren't known to be a real contact's.", "properties": {}}, "notes": ["every interface is clean and at 0 K; the search lets the outer 3 to 4 Å of each crystal mix, which for a reactive metal can take up most or all of the contact, as that may be only 11 Å thick", "the search is short and can miss the lowest arrangement, and the barriers have no image lowering or band bending", "the k-mesh is shifted to leave out the zone's centre, so states at a band's very edge aren't sampled; a negative barrier means that the Fermi level lies in the band, and its size is rough", "VASP supplied the band edges' small steps from the k-mesh to the true extrema, and the spin–orbit shift", "each face has one terminating atom for each of its outer atoms, and the search favoured arrangements that keep that layer on it under the contact"], "electron_barrier_eV": 2.03, "hole_barrier_eV": 3.27, "hse06_band_gap_eV": 5.3, "interface_energy_J_per_m2": 4.78, "interface_energy_with_no_reservoir_J_per_m2": 4.78, "values_are": "means over the cells", "cells_without_a_result": 0, "barrier_standard_error_eV": 0.1, "barrier_standard_error_is": "from the 0.17 eV by which such a contact's cells usually scatter", "chemical_potentials_against_the_elements_eV": {"C": 0.0, "Pt": 0.0}, "cells": [{"contact_face": "(111)", "contact_strains_percent": [2.5, 2.5], "area_angstrom2": 49.4, "formula": "C144N18Pt42", "electron_barrier_eV": 2.05, "hole_barrier_eV": 3.25, "interface_energy_J_per_m2": 4.72, "k_mesh": [4, 4, 1], "largest_force_eV_per_angstrom": 0.18, "relaxation_settled": true, "thickest_mixed_layer_angstrom": 0.0, "contact_atoms": 42, "contact_atoms_over_3.6_angstrom_from_the_semiconductors": 42, "structure_from_the_learned_potential": {"lattice_angstrom": [[7.553, 0.0, 0.0], [-3.777, 6.541, 0.0], [3.495, -0.869, 33.55]], "species": ["Pt", "Pt", "Pt", "Pt", "Pt", "Pt", "Pt", "Pt", "Pt", "Pt", "Pt", "Pt", "Pt", "Pt", "N", "N", "N", "N", "N", "N", "N", "N", "N", "C", "C", "C", "C", "C", "C", "C", "C", "C", "C", "C", "C", "C", "C", "C", "C", "C", "C", "C", "C", "C", "C", "C", "C", "C", "C", "C", "C", "C", "C", "C", "C", "C", "C", "C", "C", "C", "C", "C", "C", "C", "C", "C", "C", "C", "C", "C", "C", "C", "C", "C", "C", "C", "C", "C", "C", "C", "C", "C", "C", "C", "C", "C", "C", "C", "C", "C", "C", "C", "C", "C", "C", "C", "C", "C", "C", "C", "C", "C", "C", "C", "C", "C", "C", "C", "C", "C", "C", "C", "C", "C", "C", "C", "C", "C", "C", "C", "C", "C", "C", "C", "C", "C", "C", "C", "C", "C", "C", "C", "C", "C", "C", "C", "C", "C", "C", "C", "C", "C", "C", "C", "C", "C", "C", "C", "C", "C", "C", "C", "C", "C", "C", "C", "C", "C", "C", "C", "C", "C", "C", "C", "C", "C", "C", "N", "N", "N", "N", "N", "N", "N", "N", "N", "Pt", "Pt", "Pt", "Pt", "Pt", "Pt", "Pt", "Pt", "Pt", "Pt", "Pt", "Pt", "Pt", "Pt", "Pt", "Pt", "Pt", "Pt", "Pt", "Pt", "Pt", "Pt", "Pt", "Pt", "Pt", "Pt", "Pt", "Pt"], "cartesian_positions_angstrom": [[0.01, 1.151, -13.477], [2.707, 2.084, -13.46], [3.215, 4.885, -13.441], [-1.604, 5.86, -13.452], [0.53, 3.973, -13.457], [4.875, 0.213, -13.453], [5.42, 3.024, -13.432], [1.087, 2.402, -11.273], [3.794, 3.322, -11.268], [-3.248, 6.135, -11.268], [-1.079, 4.326, -11.238], [5.98, 1.459, -11.235], [3.292, 0.556, -11.207], [1.604, 5.186, -11.178], [1.278, 5.088, -8.481], [-1.25, 5.075, -8.466], [2.522, 2.9, -8.453], [3.768, 0.725, -8.479], [6.298, 0.741, -8.464], [3.788, 5.089, -8.454], [1.256, 0.721, -8.454], [0.012, 2.905, -8.453], [5.038, 2.908, -8.455], [0.007, 5.812, -7.972], [2.532, 5.82, -7.963], [5.035, 1.459, -7.963], [-2.511, 5.808, -7.95], [1.27, 3.63, -7.96], [2.515, 1.449, -7.956], [0.007, 1.456, -7.951], [-1.253, 3.628, -7.951], [3.78, 3.63, -7.947], [0.003, 5.813, -6.423], [2.524, 5.813, -6.42], [5.038, 1.453, -6.422], [-2.514, 5.812, -6.414], [2.524, 1.451, -6.418], [0.002, 1.453, -6.414], [-1.254, 3.632, -6.414], [1.264, 3.634, -6.418], [3.78, 3.636, -6.412], [5.041, -0.002, -5.91], [3.783, 6.542, -5.906], [1.265, 2.178, -5.907], [0.005, 4.359, -5.904], [2.52, 4.36, -5.904], [3.78, 2.178, -5.905], [-1.256, 6.541, -5.909], [6.299, 2.179, -5.904], [-2.511, 4.361, -5.901], [1.261, 6.54, -4.365], [2.519, 4.359, -4.362], [0.003, 4.362, -4.362], [3.776, 6.536, -4.363], [1.264, 2.181, -4.362], [3.778, 2.179, -4.364], [5.04, 4.36, -4.36], [2.523, -0.004, -4.366], [6.296, 2.179, -4.362], [5.038, 2.905, -3.854], [3.779, 5.084, -3.854], [6.295, 0.724, -3.854], [0.002, 2.908, -3.855], [-1.255, 5.087, -3.853], [1.262, 0.722, -3.859], [2.523, 2.905, -3.852], [1.261, 5.088, -3.856], [3.78, 0.725, -3.857], [5.036, 2.907, -2.313], [3.777, 5.088, -2.313], [6.294, 0.727, -2.313], [0.0, 2.907, -2.313], [-1.259, 5.088, -2.313], [1.259, 0.727, -2.313], [2.518, 2.907, -2.313], [1.259, 5.088, -2.313], [3.777, 0.727, -2.313], [-1.259, 3.634, -1.799], [-2.518, 5.814, -1.799], [0.0, 1.454, -1.799], [1.259, 3.634, -1.799], [0.0, 5.814, -1.799], [2.518, 1.454, -1.799], [3.777, 3.634, -1.799], [2.518, 5.814, -1.799], [5.036, 1.454, -1.799], [-1.259, 3.634, -0.257], [-2.518, 5.814, -0.257], [0.0, 1.454, -0.257], [1.259, 3.634, -0.257], [0.0, 5.814, -0.257], [2.518, 1.454, -0.257], [3.777, 3.634, -0.257], [2.518, 5.814, -0.257], [5.036, 1.454, -0.257], [0.0, 4.361, 0.257], [-1.259, 6.541, 0.257], [1.259, 2.18, 0.257], [2.518, 4.361, 0.257], [1.259, 6.541, 0.257], [3.777, 2.18, 0.257], [5.036, 4.361, 0.257], [0.0, 0.0, 0.257], [-1.259, 2.18, 0.257], [0.0, 4.361, 1.799], [-1.259, 6.541, 1.799], [1.259, 2.18, 1.799], [2.518, 4.361, 1.799], [1.259, 6.541, 1.799], [3.777, 2.18, 1.799], [5.036, 4.361, 1.799], [0.0, 0.0, 1.799], [-1.259, 2.18, 1.799], [1.259, 5.088, 2.313], [3.777, 0.727, 2.313], [2.518, 2.907, 2.313], [3.777, 5.088, 2.313], [6.294, 0.727, 2.313], [5.036, 2.907, 2.313], [-1.259, 5.088, 2.313], [1.259, 0.727, 2.313], [0.0, 2.907, 2.313], [1.258, 5.091, 3.862], [3.778, 0.725, 3.852], [2.521, 2.909, 3.851], [3.778, 5.087, 3.851], [6.296, 0.727, 3.851], [5.034, 2.908, 3.861], [-1.255, 5.092, 3.848], [1.259, 0.729, 3.861], [0.002, 2.904, 3.851], [-0.004, 5.815, 4.364], [3.775, 3.637, 4.371], [5.037, 1.451, 4.365], [2.524, 1.457, 4.368], [-2.515, 5.811, 4.365], [-1.254, 3.641, 4.363], [2.523, 5.815, 4.362], [1.26, 3.632, 4.366], [-0.004, 1.454, 4.37], [-0.006, 5.816, 5.903], [5.032, 1.458, 5.907], [-2.521, 5.816, 5.911], [2.517, 1.459, 5.914], [3.775, 3.637, 5.912], [1.252, 3.637, 5.912], [2.516, 5.817, 5.908], [-1.262, 3.64, 5.912], [-0.005, 1.458, 5.909], [5.028, 0.001, 6.414], [1.254, 2.181, 6.415], [-1.261, 6.544, 6.422], [-1.263, 2.183, 6.415], [3.778, 2.188, 6.419], [2.514, 4.36, 6.416], [3.774, 6.549, 6.421], [-0.005, 4.371, 6.424], [-2.524, 4.362, 6.424], [1.256, 6.541, 7.948], [6.296, 2.178, 7.955], [1.252, 2.188, 7.955], [3.774, 2.184, 7.957], [2.514, 0.015, 7.964], [-0.001, 4.37, 7.966], [3.774, 6.547, 7.962], [2.511, 4.361, 7.959], [-2.514, 4.363, 7.974], [3.778, 0.736, 8.455], [6.291, 0.726, 8.451], [-0.004, 2.915, 8.462], [1.256, 5.09, 8.459], [2.512, 2.904, 8.458], [1.247, 0.739, 8.468], [5.045, 2.905, 8.472], [-1.263, 5.106, 8.485], [3.77, 5.083, 8.471], [3.511, 4.698, 11.246], [-1.345, 5.56, 11.249], [5.612, 2.799, 11.265], [0.267, 0.937, 11.306], [2.943, 1.85, 11.311], [5.12, -0.007, 11.316], [0.808, 3.722, 11.314], [4.02, 3.115, 13.502], [-2.959, 5.899, 13.503], [1.894, 4.966, 13.497], [3.487, 0.276, 13.49], [6.194, 1.243, 13.494], [-0.831, 4.014, 13.505], [1.339, 2.164, 13.527], [-2.44, 4.338, 15.695], [0.258, 5.272, 15.689], [1.886, 0.599, 15.699], [-0.284, 2.465, 15.704], [2.958, 6.209, 15.688], [4.576, 1.534, 15.685], [2.415, 3.412, 15.703], [-1.355, 5.574, 17.903], [5.122, -0.021, 17.894], [2.951, 1.843, 17.903], [0.801, 3.712, 17.92], [0.264, 0.916, 17.911], [-1.903, 2.784, 17.907], [3.496, 4.653, 17.905]]}, "structure_relaxed_in_r2scan": {"lattice_angstrom": [[7.553, 0.0, 0.0], [-3.777, 6.541, 0.0], [3.495, -0.888, 34.739]], "species": ["Pt", "Pt", "Pt", "Pt", "Pt", "Pt", "Pt", "Pt", "Pt", "Pt", "Pt", "Pt", "Pt", "Pt", "N", "N", "N", "N", "N", "N", "N", "N", "N", "C", "C", "C", "C", "C", "C", "C", "C", "C", "C", "C", "C", "C", "C", "C", "C", "C", "C", "C", "C", "C", "C", "C", "C", "C", "C", "C", "C", "C", "C", "C", "C", "C", "C", "C", "C", "C", "C", "C", "C", "C", "C", "C", "C", "C", "C", "C", "C", "C", "C", "C", "C", "C", "C", "C", "C", "C", "C", "C", "C", "C", "C", "C", "C", "C", "C", "C", "C", "C", "C", "C", "C", "C", "C", "C", "C", "C", "C", "C", "C", "C", "C", "C", "C", "C", "C", "C", "C", "C", "C", "C", "C", "C", "C", "C", "C", "C", "C", "C", "C", "C", "C", "C", "C", "C", "C", "C", "C", "C", "C", "C", "C", "C", "C", "C", "C", "C", "C", "C", "C", "C", "C", "C", "C", "C", "C", "C", "C", "C", "C", "C", "C", "C", "C", "C", "C", "C", "C", "C", "C", "C", "C", "C", "C", "N", "N", "N", "N", "N", "N", "N", "N", "N", "Pt", "Pt", "Pt", "Pt", "Pt", "Pt", "Pt", "Pt", "Pt", "Pt", "Pt", "Pt", "Pt", "Pt", "Pt", "Pt", "Pt", "Pt", "Pt", "Pt", "Pt", "Pt", "Pt", "Pt", "Pt", "Pt", "Pt", "Pt"], "cartesian_positions_angstrom": [[0.039, 1.175, -14.119], [2.736, 2.108, -14.119], [3.275, 4.912, -14.117], [-1.58, 5.847, -14.118], [0.578, 3.978, -14.118], [4.894, 0.24, -14.118], [5.435, 3.044, -14.119], [1.106, 2.429, -11.887], [3.804, 3.364, -11.887], [-3.208, 6.167, -11.885], [-1.054, 4.296, -11.885], [5.96, 1.494, -11.886], [3.262, 0.561, -11.884], [1.646, 5.233, -11.885], [1.254, 5.086, -8.47], [-1.265, 5.085, -8.468], [2.52, 2.91, -8.466], [3.775, 0.723, -8.47], [6.294, 0.727, -8.467], [3.774, 5.09, -8.464], [1.262, 0.731, -8.466], [-0.001, 2.904, -8.464], [5.035, 2.905, -8.468], [-0.007, 5.811, -7.971], [2.513, 5.813, -7.97], [5.034, 1.453, -7.969], [-2.522, 5.818, -7.969], [1.258, 3.632, -7.969], [2.521, 1.457, -7.968], [0.0, 1.451, -7.968], [-1.261, 3.632, -7.97], [3.779, 3.636, -7.969], [-0.001, 5.814, -6.425], [2.517, 5.814, -6.425], [5.033, 1.451, -6.424], [-2.519, 5.813, -6.424], [2.518, 1.452, -6.424], [-0.002, 1.455, -6.426], [-1.258, 3.633, -6.425], [1.257, 3.633, -6.425], [3.775, 3.635, -6.424], [5.035, -0.002, -5.91], [3.776, 6.543, -5.912], [1.258, 2.179, -5.912], [0.0, 4.361, -5.91], [2.514, 4.36, -5.911], [3.776, 2.181, -5.912], [-1.262, 6.54, -5.911], [6.292, 2.179, -5.911], [-2.517, 4.36, -5.911], [1.259, 6.54, -4.368], [2.518, 4.36, -4.368], [-0.0, 4.359, -4.367], [3.778, 6.542, -4.367], [1.259, 2.181, -4.366], [3.777, 2.179, -4.368], [5.035, 4.361, -4.368], [2.517, -0.001, -4.368], [6.294, 2.178, -4.367], [5.035, 2.907, -3.857], [3.777, 5.088, -3.856], [6.295, 0.725, -3.855], [-0.001, 2.905, -3.855], [-1.26, 5.086, -3.856], [1.26, 0.728, -3.854], [2.519, 2.906, -3.856], [1.259, 5.086, -3.855], [3.776, 0.726, -3.855], [5.036, 2.907, -2.313], [3.777, 5.088, -2.313], [6.294, 0.727, -2.313], [0.0, 2.907, -2.313], [-1.259, 5.088, -2.313], [1.259, 0.727, -2.313], [2.518, 2.907, -2.313], [1.259, 5.088, -2.313], [3.777, 0.727, -2.313], [-1.259, 3.634, -1.799], [-2.518, 5.814, -1.799], [0.0, 1.454, -1.799], [1.259, 3.634, -1.799], [0.0, 5.814, -1.799], [2.518, 1.454, -1.799], [3.777, 3.634, -1.799], [2.518, 5.814, -1.799], [5.036, 1.454, -1.799], [-1.259, 3.634, -0.257], [-2.518, 5.814, -0.257], [0.0, 1.454, -0.257], [1.259, 3.634, -0.257], [0.0, 5.814, -0.257], [2.518, 1.454, -0.257], [3.777, 3.634, -0.257], [2.518, 5.814, -0.257], [5.036, 1.454, -0.257], [0.0, 4.361, 0.257], [-1.259, 6.541, 0.257], [1.259, 2.18, 0.257], [2.518, 4.361, 0.257], [1.259, 6.541, 0.257], [3.777, 2.18, 0.257], [5.036, 4.361, 0.257], [0.0, 0.0, 0.257], [-1.259, 2.18, 0.257], [0.0, 4.361, 1.799], [-1.259, 6.541, 1.799], [1.259, 2.18, 1.799], [2.518, 4.361, 1.799], [1.259, 6.541, 1.799], [3.777, 2.18, 1.799], [5.036, 4.361, 1.799], [0.0, 0.0, 1.799], [-1.259, 2.18, 1.799], [1.259, 5.088, 2.313], [3.777, 0.727, 2.313], [2.518, 2.907, 2.313], [3.777, 5.088, 2.313], [6.294, 0.727, 2.313], [5.036, 2.907, 2.313], [-1.259, 5.088, 2.313], [1.259, 0.727, 2.313], [0.0, 2.907, 2.313], [1.261, 5.086, 3.854], [3.778, 0.727, 3.856], [2.52, 2.905, 3.853], [3.776, 5.087, 3.854], [6.299, 0.729, 3.856], [5.037, 2.905, 3.853], [-1.256, 5.088, 3.854], [1.26, 0.725, 3.852], [0.002, 2.908, 3.853], [0.002, 5.814, 4.368], [3.778, 3.633, 4.367], [5.038, 1.453, 4.368], [2.518, 1.452, 4.368], [-2.517, 5.813, 4.369], [-1.258, 3.634, 4.368], [2.518, 5.816, 4.368], [1.262, 3.632, 4.368], [0.005, 1.456, 4.368], [0.004, 5.813, 5.91], [5.041, 1.452, 5.91], [-2.512, 5.812, 5.91], [2.524, 1.453, 5.912], [3.782, 3.632, 5.909], [1.265, 3.632, 5.912], [2.525, 5.813, 5.91], [-1.251, 3.633, 5.91], [0.005, 1.452, 5.911], [5.041, -0.003, 6.419], [1.265, 2.178, 6.419], [-1.255, 6.538, 6.419], [-1.255, 2.18, 6.42], [3.785, 2.181, 6.42], [2.524, 4.36, 6.419], [3.783, 6.538, 6.419], [0.005, 4.361, 6.419], [-2.512, 4.358, 6.42], [1.268, 6.54, 7.965], [6.301, 2.178, 7.965], [1.264, 2.175, 7.962], [3.78, 2.176, 7.966], [2.524, -0.001, 7.964], [0.01, 4.357, 7.965], [3.783, 6.537, 7.965], [2.522, 4.356, 7.965], [-2.509, 4.358, 7.966], [3.784, 0.722, 8.462], [6.302, 0.725, 8.46], [0.007, 2.904, 8.461], [1.266, 5.088, 8.46], [2.52, 2.902, 8.462], [1.264, 0.723, 8.461], [5.041, 2.904, 8.462], [-1.25, 5.087, 8.464], [3.782, 5.081, 8.464], [3.513, 4.648, 11.837], [-1.34, 5.58, 11.838], [5.67, 2.777, 11.84], [0.276, 0.91, 11.844], [2.973, 1.845, 11.844], [5.131, -0.025, 11.845], [0.815, 3.711, 11.844], [4.035, 3.098, 14.075], [-2.975, 5.899, 14.074], [1.88, 4.965, 14.075], [3.497, 0.292, 14.075], [6.195, 1.23, 14.075], [-0.819, 4.03, 14.076], [1.339, 2.161, 14.078], [-2.434, 4.345, 16.257], [0.266, 5.278, 16.257], [1.884, 0.606, 16.258], [-0.276, 2.476, 16.259], [2.964, 6.215, 16.256], [4.58, 1.542, 16.256], [2.422, 3.411, 16.259], [-1.327, 5.578, 18.439], [5.147, -0.028, 18.437], [2.99, 1.841, 18.438], [0.829, 3.71, 18.44], [0.293, 0.905, 18.439], [-1.868, 2.774, 18.439], [3.528, 4.645, 18.439]]}}, {"contact_face": "(111)", "contact_strains_percent": [2.5, 2.5], "area_angstrom2": 49.4, "formula": "C144N18Pt42", "electron_barrier_eV": 2.05, "hole_barrier_eV": 3.25, "interface_energy_J_per_m2": 4.72, "k_mesh": [4, 4, 1], "largest_force_eV_per_angstrom": 0.2, "relaxation_settled": true, "thickest_mixed_layer_angstrom": 0.0, "contact_atoms": 42, "contact_atoms_over_3.6_angstrom_from_the_semiconductors": 42, "structure_from_the_learned_potential": {"lattice_angstrom": [[7.553, 0.0, 0.0], [-3.777, 6.541, 0.0], [0.05, 2.873, 33.547]], "species": ["Pt", "Pt", "Pt", "Pt", "Pt", "Pt", "Pt", "Pt", "Pt", "Pt", "Pt", "Pt", "Pt", "Pt", "N", "N", "N", "N", "N", "N", "N", "N", "N", "C", "C", "C", "C", "C", "C", "C", "C", "C", "C", "C", "C", "C", "C", "C", "C", "C", "C", "C", "C", "C", "C", "C", "C", "C", "C", "C", "C", "C", "C", "C", "C", "C", "C", "C", "C", "C", "C", "C", "C", "C", "C", "C", "C", "C", "C", "C", "C", "C", "C", "C", "C", "C", "C", "C", "C", "C", "C", "C", "C", "C", "C", "C", "C", "C", "C", "C", "C", "C", "C", "C", "C", "C", "C", "C", "C", "C", "C", "C", "C", "C", "C", "C", "C", "C", "C", "C", "C", "C", "C", "C", "C", "C", "C", "C", "C", "C", "C", "C", "C", "C", "C", "C", "C", "C", "C", "C", "C", "C", "C", "C", "C", "C", "C", "C", "C", "C", "C", "C", "C", "C", "C", "C", "C", "C", "C", "C", "C", "C", "C", "C", "C", "C", "C", "C", "C", "C", "C", "C", "C", "C", "C", "C", "C", "N", "N", "N", "N", "N", "N", "N", "N", "N", "Pt", "Pt", "Pt", "Pt", "Pt", "Pt", "Pt", "Pt", "Pt", "Pt", "Pt", "Pt", "Pt", "Pt", "Pt", "Pt", "Pt", "Pt", "Pt", "Pt", "Pt", "Pt", "Pt", "Pt", "Pt", "Pt", "Pt", "Pt"], "cartesian_positions_angstrom": [[-0.137, 4.851, -13.475], [4.709, 3.901, -13.471], [-0.662, 2.023, -13.467], [1.479, 0.135, -13.446], [2.558, 5.774, -13.462], [4.212, 1.112, -13.441], [2.0, 2.984, -13.44], [-1.21, 3.597, -11.296], [-0.651, 6.417, -11.262], [3.622, 2.671, -11.261], [0.964, 1.697, -11.253], [1.461, 4.567, -11.217], [4.163, 5.432, -11.211], [5.852, 0.802, -11.196], [6.288, 0.719, -8.475], [3.782, 5.085, -8.477], [1.261, 5.068, -8.478], [1.257, 0.733, -8.461], [-0.002, 2.902, -8.452], [2.52, 2.901, -8.456], [3.771, 0.716, -8.445], [-1.256, 5.084, -8.447], [5.037, 2.9, -8.443], [2.514, 5.805, -7.968], [5.034, 1.449, -7.953], [-2.517, 5.816, -7.96], [-0.001, 5.805, -7.95], [0.0, 1.457, -7.958], [2.515, 1.453, -7.95], [3.778, 3.624, -7.953], [1.257, 3.625, -7.951], [-1.256, 3.632, -7.937], [2.519, 5.813, -6.423], [2.515, 1.453, -6.415], [5.038, 1.454, -6.416], [3.777, 3.632, -6.416], [-2.518, 5.815, -6.422], [0.004, 5.815, -6.415], [-0.004, 1.447, -6.421], [-1.261, 3.633, -6.406], [1.258, 3.631, -6.415], [5.04, 0.0, -5.908], [2.518, 4.359, -5.914], [3.777, 6.538, -5.908], [6.299, 2.178, -5.903], [3.776, 2.176, -5.908], [1.255, 2.177, -5.911], [0.0, 4.361, -5.908], [2.517, -0.002, -5.908], [5.033, 4.363, -5.905], [2.523, 4.366, -4.37], [0.004, 4.361, -4.367], [-3.776, 6.539, -4.365], [5.044, -0.002, -4.366], [3.78, 2.18, -4.365], [1.265, 2.182, -4.368], [6.293, 2.184, -4.363], [-2.509, 4.364, -4.364], [2.522, 0.003, -4.365], [5.035, 2.911, -3.851], [3.783, 5.086, -3.851], [6.299, 0.729, -3.852], [0.004, 2.907, -3.853], [-1.251, 5.091, -3.85], [1.26, 0.728, -3.853], [2.524, 2.912, -3.853], [1.262, 5.086, -3.853], [3.784, 0.724, -3.853], [5.036, 2.907, -2.313], [3.777, 5.088, -2.313], [6.294, 0.727, -2.313], [0.0, 2.907, -2.313], [-1.259, 5.088, -2.313], [1.259, 0.727, -2.313], [2.518, 2.907, -2.313], [1.259, 5.088, -2.313], [3.777, 0.727, -2.313], [-1.259, 3.634, -1.799], [-2.518, 5.814, -1.799], [0.0, 1.454, -1.799], [1.259, 3.634, -1.799], [0.0, 5.814, -1.799], [2.518, 1.454, -1.799], [3.777, 3.634, -1.799], [2.518, 5.814, -1.799], [5.036, 1.454, -1.799], [-1.259, 3.634, -0.257], [-2.518, 5.814, -0.257], [0.0, 1.454, -0.257], [1.259, 3.634, -0.257], [0.0, 5.814, -0.257], [2.518, 1.454, -0.257], [3.777, 3.634, -0.257], [2.518, 5.814, -0.257], [5.036, 1.454, -0.257], [0.0, 4.361, 0.257], [-1.259, 6.541, 0.257], [1.259, 2.18, 0.257], [2.518, 4.361, 0.257], [1.259, 6.541, 0.257], [3.777, 2.18, 0.257], [5.036, 4.361, 0.257], [0.0, 0.0, 0.257], [-1.259, 2.18, 0.257], [0.0, 4.361, 1.799], [-1.259, 6.541, 1.799], [1.259, 2.18, 1.799], [2.518, 4.361, 1.799], [1.259, 6.541, 1.799], [3.777, 2.18, 1.799], [5.036, 4.361, 1.799], [0.0, 0.0, 1.799], [-1.259, 2.18, 1.799], [1.259, 5.088, 2.313], [3.777, 0.727, 2.313], [2.518, 2.907, 2.313], [3.777, 5.088, 2.313], [6.294, 0.727, 2.313], [5.036, 2.907, 2.313], [-1.259, 5.088, 2.313], [1.259, 0.727, 2.313], [0.0, 2.907, 2.313], [1.265, 5.081, 3.848], [3.777, 0.726, 3.853], [2.524, 2.909, 3.853], [3.777, 5.084, 3.85], [6.301, 0.731, 3.852], [5.044, 2.901, 3.849], [-1.253, 5.089, 3.853], [1.265, 0.721, 3.852], [-0.0, 2.907, 3.852], [-1.257, 3.635, 4.364], [2.52, 5.816, 4.355], [2.518, 1.455, 4.365], [-2.517, 5.809, 4.36], [0.01, 5.812, 4.359], [0.01, 1.452, 4.362], [3.788, 3.631, 4.361], [1.26, 3.63, 4.365], [5.037, 1.45, 4.36], [2.519, 5.817, 5.898], [-2.514, 5.815, 5.903], [1.259, 3.64, 5.908], [0.001, 5.809, 5.903], [3.78, 3.634, 5.903], [-1.264, 3.633, 5.907], [2.516, 1.453, 5.91], [0.001, 1.448, 5.905], [5.04, 1.454, 5.902], [0.004, -0.004, 6.414], [2.521, 4.364, 6.413], [-1.254, 6.539, 6.417], [-2.517, 4.361, 6.421], [5.037, 0.0, 6.411], [-0.004, 4.357, 6.422], [3.782, 2.178, 6.416], [1.252, 2.185, 6.413], [6.299, 2.178, 6.418], [2.514, 4.36, 7.946], [-3.768, 6.544, 7.952], [1.263, 6.539, 7.949], [-1.257, 6.545, 7.954], [5.031, 4.358, 7.959], [3.775, 2.173, 7.955], [1.268, 2.181, 7.95], [-0.001, 4.361, 7.96], [-1.256, 2.175, 7.964], [3.78, 0.718, 8.452], [2.52, 2.905, 8.451], [1.268, 0.734, 8.459], [1.256, 5.091, 8.45], [3.774, 5.088, 8.445], [-1.268, 5.09, 8.456], [6.306, 0.722, 8.471], [5.033, 2.892, 8.474], [0.003, 2.908, 8.475], [4.777, 2.464, 11.243], [-0.073, 3.329, 11.234], [6.896, 0.556, 11.267], [-2.211, 5.226, 11.288], [0.458, 6.181, 11.298], [2.055, 1.473, 11.29], [2.611, 4.293, 11.327], [3.692, 1.2, 13.476], [-0.603, 4.892, 13.485], [-1.173, 2.112, 13.499], [4.242, 3.987, 13.507], [0.971, 0.229, 13.483], [2.063, 5.849, 13.514], [1.524, 3.031, 13.503], [5.296, 0.86, 15.687], [-1.169, 6.466, 15.67], [3.685, 5.535, 15.695], [3.153, 2.727, 15.689], [0.449, 1.786, 15.685], [0.988, 4.588, 15.695], [-1.703, 3.665, 15.687], [4.764, 2.423, 17.898], [2.062, 1.478, 17.889], [-0.635, 0.539, 17.9], [2.609, 4.283, 17.916], [-0.082, 3.344, 17.9], [0.454, 6.156, 17.894], [-2.241, 5.212, 17.894]]}, "structure_relaxed_in_r2scan": {"lattice_angstrom": [[7.553, 0.0, 0.0], [-3.777, 6.541, 0.0], [0.03, 2.857, 34.768]], "species": ["Pt", "Pt", "Pt", "Pt", "Pt", "Pt", "Pt", "Pt", "Pt", "Pt", "Pt", "Pt", "Pt", "Pt", "N", "N", "N", "N", "N", "N", "N", "N", "N", "C", "C", "C", "C", "C", "C", "C", "C", "C", "C", "C", "C", "C", "C", "C", "C", "C", "C", "C", "C", "C", "C", "C", "C", "C", "C", "C", "C", "C", "C", "C", "C", "C", "C", "C", "C", "C", "C", "C", "C", "C", "C", "C", "C", "C", "C", "C", "C", "C", "C", "C", "C", "C", "C", "C", "C", "C", "C", "C", "C", "C", "C", "C", "C", "C", "C", "C", "C", "C", "C", "C", "C", "C", "C", "C", "C", "C", "C", "C", "C", "C", "C", "C", "C", "C", "C", "C", "C", "C", "C", "C", "C", "C", "C", "C", "C", "C", "C", "C", "C", "C", "C", "C", "C", "C", "C", "C", "C", "C", "C", "C", "C", "C", "C", "C", "C", "C", "C", "C", "C", "C", "C", "C", "C", "C", "C", "C", "C", "C", "C", "C", "C", "C", "C", "C", "C", "C", "C", "C", "C", "C", "C", "C", "C", "N", "N", "N", "N", "N", "N", "N", "N", "N", "Pt", "Pt", "Pt", "Pt", "Pt", "Pt", "Pt", "Pt", "Pt", "Pt", "Pt", "Pt", "Pt", "Pt", "Pt", "Pt", "Pt", "Pt", "Pt", "Pt", "Pt", "Pt", "Pt", "Pt", "Pt", "Pt", "Pt", "Pt"], "cartesian_positions_angstrom": [[-0.134, 4.854, -14.157], [4.721, 3.919, -14.158], [-0.674, 2.049, -14.157], [1.484, 0.179, -14.156], [2.563, 5.788, -14.157], [4.182, 1.116, -14.156], [2.022, 2.984, -14.156], [-1.204, 3.599, -11.927], [-0.664, 6.403, -11.924], [3.652, 2.665, -11.926], [0.955, 1.728, -11.925], [1.492, 4.535, -11.924], [4.189, 5.466, -11.924], [5.812, 0.795, -11.924], [6.294, 0.729, -8.473], [3.778, 5.088, -8.472], [1.262, 5.087, -8.469], [1.262, 0.73, -8.473], [-0.001, 2.907, -8.471], [2.518, 2.908, -8.47], [3.775, 0.727, -8.47], [-1.259, 5.089, -8.469], [5.038, 2.91, -8.47], [2.52, 5.817, -7.972], [5.035, 1.456, -7.971], [-2.518, 5.818, -7.973], [0.001, 5.815, -7.97], [0.002, 1.454, -7.972], [2.518, 1.456, -7.966], [3.777, 3.634, -7.971], [1.258, 3.633, -7.97], [-1.257, 3.636, -7.969], [2.519, 5.816, -6.426], [2.518, 1.455, -6.421], [5.037, 1.456, -6.426], [3.777, 3.636, -6.426], [-2.517, 5.815, -6.428], [-0.0, 5.815, -6.424], [0.001, 1.455, -6.426], [-1.258, 3.635, -6.424], [1.26, 3.634, -6.425], [5.036, 0.002, -5.913], [2.518, 4.361, -5.913], [3.778, 6.543, -5.913], [6.296, 2.182, -5.911], [3.778, 2.182, -5.912], [1.258, 2.182, -5.911], [0.001, 4.361, -5.911], [2.517, 0.0, -5.911], [5.036, 4.362, -5.911], [2.517, 4.36, -4.369], [-0.002, 4.36, -4.367], [-3.776, 6.541, -4.369], [5.033, 0.0, -4.369], [3.775, 2.181, -4.368], [1.259, 2.18, -4.368], [6.293, 2.182, -4.367], [-2.518, 4.36, -4.367], [2.518, 0.0, -4.368], [5.033, 2.907, -3.853], [3.775, 5.088, -3.854], [6.294, 0.726, -3.855], [0.001, 2.906, -3.853], [-1.26, 5.089, -3.853], [1.258, 0.727, -3.854], [2.517, 2.908, -3.854], [1.259, 5.088, -3.855], [3.775, 0.728, -3.854], [5.036, 2.907, -2.313], [3.777, 5.088, -2.313], [6.294, 0.727, -2.313], [0.0, 2.907, -2.313], [-1.259, 5.088, -2.313], [1.259, 0.727, -2.313], [2.518, 2.907, -2.313], [1.259, 5.088, -2.313], [3.777, 0.727, -2.313], [-1.259, 3.634, -1.799], [-2.518, 5.814, -1.799], [0.0, 1.454, -1.799], [1.259, 3.634, -1.799], [0.0, 5.814, -1.799], [2.518, 1.454, -1.799], [3.777, 3.634, -1.799], [2.518, 5.814, -1.799], [5.036, 1.454, -1.799], [-1.259, 3.634, -0.257], [-2.518, 5.814, -0.257], [0.0, 1.454, -0.257], [1.259, 3.634, -0.257], [0.0, 5.814, -0.257], [2.518, 1.454, -0.257], [3.777, 3.634, -0.257], [2.518, 5.814, -0.257], [5.036, 1.454, -0.257], [0.0, 4.361, 0.257], [-1.259, 6.541, 0.257], [1.259, 2.18, 0.257], [2.518, 4.361, 0.257], [1.259, 6.541, 0.257], [3.777, 2.18, 0.257], [5.036, 4.361, 0.257], [0.0, 0.0, 0.257], [-1.259, 2.18, 0.257], [0.0, 4.361, 1.799], [-1.259, 6.541, 1.799], [1.259, 2.18, 1.799], [2.518, 4.361, 1.799], [1.259, 6.541, 1.799], [3.777, 2.18, 1.799], [5.036, 4.361, 1.799], [0.0, 0.0, 1.799], [-1.259, 2.18, 1.799], [1.259, 5.088, 2.313], [3.777, 0.727, 2.313], [2.518, 2.907, 2.313], [3.777, 5.088, 2.313], [6.294, 0.727, 2.313], [5.036, 2.907, 2.313], [-1.259, 5.088, 2.313], [1.259, 0.727, 2.313], [0.0, 2.907, 2.313], [1.256, 5.089, 3.856], [3.775, 0.728, 3.855], [2.515, 2.906, 3.853], [3.776, 5.087, 3.854], [6.293, 0.728, 3.855], [5.035, 2.908, 3.857], [-1.26, 5.089, 3.855], [1.259, 0.727, 3.856], [-0.001, 2.908, 3.856], [-1.259, 3.636, 4.369], [2.517, 5.815, 4.367], [2.517, 1.455, 4.37], [-2.519, 5.814, 4.37], [-0.002, 5.816, 4.369], [-0.001, 1.454, 4.369], [3.773, 3.633, 4.367], [1.259, 3.635, 4.368], [5.033, 1.454, 4.369], [2.515, 5.815, 5.91], [-2.52, 5.814, 5.913], [1.257, 3.635, 5.91], [-0.002, 5.812, 5.912], [3.774, 3.633, 5.91], [-1.261, 3.635, 5.913], [2.515, 1.456, 5.913], [-0.003, 1.454, 5.913], [5.034, 1.455, 5.912], [-0.003, 0.0, 6.421], [2.516, 4.362, 6.419], [-1.26, 6.542, 6.418], [-2.522, 4.36, 6.422], [5.033, 0.001, 6.42], [-0.001, 4.359, 6.422], [3.776, 2.18, 6.422], [1.255, 2.182, 6.419], [6.292, 2.182, 6.423], [2.514, 4.362, 7.963], [-3.777, 6.54, 7.965], [1.257, 6.542, 7.965], [-1.263, 6.542, 7.962], [5.033, 4.363, 7.966], [3.771, 2.178, 7.966], [1.258, 2.182, 7.963], [-0.001, 4.362, 7.966], [-1.265, 2.181, 7.968], [3.773, 0.724, 8.465], [2.514, 2.908, 8.464], [1.257, 0.73, 8.464], [1.255, 5.09, 8.465], [3.774, 5.087, 8.465], [-1.26, 5.09, 8.464], [6.294, 0.728, 8.463], [5.028, 2.907, 8.464], [-0.004, 2.907, 8.462], [4.774, 2.417, 11.831], [-0.081, 3.346, 11.831], [6.929, 0.544, 11.834], [-2.238, 5.217, 11.837], [0.458, 6.152, 11.838], [2.075, 1.477, 11.836], [2.617, 4.282, 11.841], [3.71, 1.164, 14.066], [-0.603, 4.898, 14.068], [-1.146, 2.096, 14.067], [4.251, 3.965, 14.07], [1.011, 0.226, 14.067], [2.092, 5.834, 14.07], [1.551, 3.029, 14.069], [5.324, 0.849, 16.249], [-1.15, 6.455, 16.247], [3.706, 5.52, 16.25], [3.166, 2.718, 16.25], [0.468, 1.781, 16.249], [1.009, 4.586, 16.25], [-1.688, 3.652, 16.249], [4.759, 2.42, 18.429], [2.061, 1.483, 18.428], [-0.639, 0.549, 18.43], [2.6, 4.287, 18.43], [-0.097, 3.352, 18.429], [0.441, 6.156, 18.428], [-2.255, 5.223, 18.428]]}}, {"contact_face": "(111)", "contact_strains_percent": [4.3, 4.3], "area_angstrom2": 22.0, "formula": "C72N8Pt21", "electron_barrier_eV": 1.98, "hole_barrier_eV": 3.31, "interface_energy_J_per_m2": 4.9, "k_mesh": [6, 6, 1], "largest_force_eV_per_angstrom": 0.202, "relaxation_settled": true, "thickest_mixed_layer_angstrom": 0.0, "contact_atoms": 21, "contact_atoms_over_3.6_angstrom_from_the_semiconductors": 21, "structure_from_the_learned_potential": {"lattice_angstrom": [[5.035, 0.0, 0.0], [-2.518, 4.361, 0.0], [-2.51, -0.042, 37.218]], "species": ["Pt", "Pt", "Pt", "Pt", "Pt", "Pt", "N", "N", "N", "N", "C", "C", "C", "C", "C", "C", "C", "C", "C", "C", "C", "C", "C", "C", "C", "C", "C", "C", "C", "C", "C", "C", "C", "C", "C", "C", "C", "C", "C", "C", "C", "C", "C", "C", "C", "C", "C", "C", "C", "C", "C", "C", "C", "C", "C", "C", "C", "C", "C", "C", "C", "C", "C", "C", "C", "C", "C", "C", "C", "C", "C", "C", "C", "C", "C", "C", "C", "C", "C", "C", "C", "C", "N", "N", "N", "N", "Pt", "Pt", "Pt", "Pt", "Pt", "Pt", "Pt", "Pt", "Pt", "Pt", "Pt", "Pt", "Pt", "Pt", "Pt"], "cartesian_positions_angstrom": [[4.214, 1.423, -15.317], [-0.868, 4.368, -15.315], [1.707, 2.932, -15.316], [0.01, 2.906, -13.223], [2.529, 1.45, -13.201], [-2.502, 4.361, -13.057], [-0.004, 0.003, -10.552], [2.518, 0.001, -10.498], [1.255, 2.178, -10.505], [3.771, 2.183, -10.502], [1.265, 0.73, -10.007], [2.514, 2.9, -10.012], [3.769, 0.736, -10.013], [-0.004, 2.906, -9.995], [2.518, 2.914, -8.468], [1.251, 0.727, -8.466], [3.781, 0.727, -8.468], [0.0, 2.909, -8.458], [2.517, 1.455, -7.967], [1.26, 3.636, -7.956], [-1.259, 3.636, -7.952], [-0.002, 1.456, -7.95], [2.519, 1.455, -6.419], [1.257, 3.638, -6.418], [-1.257, 3.636, -6.411], [-0.004, 1.457, -6.414], [0.002, 4.362, -5.906], [3.778, 2.183, -5.903], [1.256, 2.184, -5.908], [2.515, 4.363, -5.902], [2.52, -0.004, -4.368], [1.261, 2.177, -4.366], [3.777, 2.176, -4.366], [-0.003, -0.007, -4.358], [1.258, 0.722, -3.854], [0.001, 2.903, -3.851], [3.776, 0.724, -3.85], [2.519, 2.902, -3.852], [1.259, 0.727, -2.313], [0.0, 2.907, -2.313], [3.777, 0.727, -2.313], [2.518, 2.907, -2.313], [2.518, 1.454, -1.799], [1.259, 3.634, -1.799], [0.0, 1.454, -1.799], [-1.259, 3.634, -1.799], [2.518, 1.454, -0.257], [1.259, 3.634, -0.257], [0.0, 1.454, -0.257], [-1.259, 3.634, -0.257], [-1.259, 2.18, 0.257], [-2.518, 4.361, 0.257], [1.259, 2.18, 0.257], [0.0, 4.361, 0.257], [-1.259, 2.18, 1.799], [-2.518, 4.361, 1.799], [1.259, 2.18, 1.799], [0.0, 4.361, 1.799], [0.0, 2.907, 2.313], [1.259, 0.727, 2.313], [2.518, 2.907, 2.313], [3.777, 0.727, 2.313], [-0.002, 2.904, 3.854], [1.259, 0.722, 3.85], [2.516, 2.904, 3.847], [3.774, 0.722, 3.849], [1.258, 3.629, 4.365], [-1.26, 3.628, 4.357], [2.518, 1.452, 4.359], [-0.002, 1.45, 4.366], [-1.261, 3.642, 5.898], [1.262, 3.637, 5.906], [2.518, 1.455, 5.9], [0.002, 1.452, 5.915], [2.519, 0.002, 6.403], [-2.519, 4.357, 6.426], [3.773, 2.187, 6.418], [1.263, 2.186, 6.417], [-0.007, 4.363, 7.934], [-0.003, 0.01, 7.964], [1.261, 2.184, 7.956], [-1.246, 2.175, 7.958], [0.002, 2.905, 8.446], [3.77, 0.728, 8.444], [1.251, 0.734, 8.453], [2.529, 2.904, 8.506], [2.53, 2.886, 11.0], [0.013, 1.422, 11.152], [0.016, 4.33, 11.175], [3.36, 1.452, 13.262], [0.887, 2.864, 13.266], [-1.685, 4.3, 13.266], [-0.825, 2.87, 15.408], [1.69, 4.322, 15.407], [1.695, 1.414, 15.407], [0.013, 4.322, 17.582], [0.014, 1.414, 17.584], [2.531, 2.868, 17.586], [3.368, 1.414, 19.76], [0.854, 2.868, 19.76], [-1.667, 4.318, 19.761]]}, "structure_relaxed_in_r2scan": {"lattice_angstrom": [[5.035, 0.0, 0.0], [-2.518, 4.361, 0.0], [-2.506, -0.027, 38.714]], "species": ["Pt", "Pt", "Pt", "Pt", "Pt", "Pt", "N", "N", "N", "N", "C", "C", "C", "C", "C", "C", "C", "C", "C", "C", "C", "C", "C", "C", "C", "C", "C", "C", "C", "C", "C", "C", "C", "C", "C", "C", "C", "C", "C", "C", "C", "C", "C", "C", "C", "C", "C", "C", "C", "C", "C", "C", "C", "C", "C", "C", "C", "C", "C", "C", "C", "C", "C", "C", "C", "C", "C", "C", "C", "C", "C", "C", "C", "C", "C", "C", "C", "C", "C", "C", "C", "C", "N", "N", "N", "N", "Pt", "Pt", "Pt", "Pt", "Pt", "Pt", "Pt", "Pt", "Pt", "Pt", "Pt", "Pt", "Pt", "Pt", "Pt"], "cartesian_positions_angstrom": [[4.189, 1.452, -16.16], [-0.847, 4.36, -16.158], [1.672, 2.906, -16.159], [0.016, 2.946, -13.984], [2.535, 1.495, -13.982], [-2.504, 4.402, -13.987], [-0.001, 0.001, -10.52], [2.518, -0.002, -10.517], [1.256, 2.18, -10.514], [3.776, 2.183, -10.515], [1.259, 0.725, -10.02], [2.515, 2.908, -10.018], [3.776, 0.728, -10.021], [-0.002, 2.908, -10.02], [2.518, 2.91, -8.473], [1.258, 0.728, -8.474], [3.779, 0.728, -8.476], [0.001, 2.908, -8.476], [2.519, 1.454, -7.967], [1.258, 3.636, -7.964], [-1.257, 3.635, -7.964], [0.001, 1.455, -7.962], [2.52, 1.454, -6.425], [1.259, 3.633, -6.422], [-1.258, 3.632, -6.421], [0.002, 1.455, -6.42], [0.001, 4.361, -5.911], [3.777, 2.179, -5.907], [1.262, 2.18, -5.908], [2.518, 4.361, -5.91], [2.518, -0.001, -4.369], [1.258, 2.18, -4.367], [3.777, 2.18, -4.366], [0.002, 0.0, -4.367], [1.261, 0.727, -3.855], [0.001, 2.908, -3.855], [3.776, 0.726, -3.855], [2.517, 2.907, -3.855], [1.259, 0.727, -2.313], [0.0, 2.907, -2.313], [3.777, 0.727, -2.313], [2.518, 2.907, -2.313], [2.518, 1.454, -1.799], [1.259, 3.634, -1.799], [0.0, 1.454, -1.799], [-1.259, 3.634, -1.799], [2.518, 1.454, -0.257], [1.259, 3.634, -0.257], [0.0, 1.454, -0.257], [-1.259, 3.634, -0.257], [-1.259, 2.18, 0.257], [-2.518, 4.361, 0.257], [1.259, 2.18, 0.257], [0.0, 4.361, 0.257], [-1.259, 2.18, 1.799], [-2.518, 4.361, 1.799], [1.259, 2.18, 1.799], [0.0, 4.361, 1.799], [0.0, 2.907, 2.313], [1.259, 0.727, 2.313], [2.518, 2.907, 2.313], [3.777, 0.727, 2.313], [-0.001, 2.912, 3.855], [1.256, 0.73, 3.855], [2.518, 2.91, 3.857], [3.774, 0.73, 3.856], [1.258, 3.638, 4.367], [-1.259, 3.639, 4.368], [2.515, 1.456, 4.367], [-0.002, 1.458, 4.365], [-1.261, 3.633, 5.912], [1.257, 3.635, 5.91], [2.516, 1.454, 5.911], [-0.004, 1.456, 5.908], [2.515, 0.001, 6.419], [-2.519, 4.362, 6.42], [3.773, 2.181, 6.425], [1.257, 2.181, 6.419], [0.002, 4.358, 7.962], [-0.001, -0.005, 7.966], [1.26, 2.177, 7.966], [-1.26, 2.18, 7.971], [0.002, 2.908, 8.46], [3.775, 0.724, 8.46], [1.262, 0.72, 8.457], [2.515, 2.904, 8.476], [2.503, 2.844, 11.794], [-0.014, 1.392, 11.798], [-0.012, 4.299, 11.801], [3.364, 1.432, 13.975], [0.85, 2.882, 13.976], [-1.671, 4.338, 13.976], [-0.824, 2.895, 16.112], [1.691, 4.349, 16.113], [1.692, 1.439, 16.114], [0.006, 4.334, 18.267], [0.006, 1.428, 18.266], [2.524, 2.881, 18.264], [3.356, 1.415, 20.418], [0.839, 2.867, 20.419], [-1.681, 4.32, 20.419]]}}], "run_times": ["structure search with the learned potential PET-MAD, 3 runs (101 to 204 atoms): 930 to 1,702 s each on 16 vCPUs (AMD EPYC).", "r²SCAN relaxation in our DFT code, 3 runs (101 to 204 atoms): 269 to 1,088 s each on 16 vCPUs (AMD EPYC, Intel Xeon).", "r²SCAN single point in our DFT code, 3 runs (101 to 204 atoms): 105 to 668 s each on 16 vCPUs (AMD EPYC, Intel Xeon)."]}